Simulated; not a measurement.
{"formula": "NaInCl2F2", "space_group": "P2/c", "property": "effective masses", "method": {"name": "r²SCAN without spin–orbit coupling or phonons, as the bare bands' conductivity masses, averaged over each edge's carriers at 300 K", "program": "The DFT code and BoltzTraP2 26.3.1", "known_error": "In our tests against HSE06 with spin–orbit coupling, r²SCAN's mean masses were 8% off for the electrons of 12 semiconductors and 13% off for the holes of nine, which were mostly too light."}, "notes": ["A carrier's mass is the harmonic mean over directions.", "The distance to the next band is the least at one k-point, among the states within 0.1 eV of the edge.", "Values are capped at 50 mₑ. A heavier mass is only rough, and the interpolation's noise can make it far too light.", "The remaining notes are on the crystal's structure and ground state.", "The gap of a halide in r²SCAN is typically 25 to 35% too narrow, by our tests."], "structure": {"cell": {"a": 5.834, "b": 6.506, "c": 6.379, "beta": 106.89}, "sites": [["Na", "2e", 0, 0.0521, 0.25], ["In", "2f", 0.5, 0.6656, 0.25], ["Cl", "4g", 0.257, 0.3688, 0.0172], ["F", "4g", 0.25, 0.1251, 0.586]], "relaxed_in": "r²SCAN", "starting_structure": "a calculated one, made by putting other elements into a structure from the Materials Project or the Crystallography Open Database and relaxing it with the learned potential PET-OMat"}, "values": {"electron_mass_mₑ": 0.57, "electron_masses_by_direction_mₑ": {"at 10° from [101]": 0.6, "across that direction": 0.56}, "electron_density_of_states_mass_mₑ": 0.56, "effective_density_of_conduction_states_at_300_K_per_cm3": 1e+19, "conduction_bottom_at": "Γ", "distance_to_the_next_conduction_band_eV": 0.79, "hole_mass_mₑ": 2.5, "hole_masses_by_direction_mₑ": {"at 8° from [101]": 0.92, "at 2° from [10−1]": 9.7, "along b": "over 50"}, "hole_density_of_states_mass_mₑ": 6.5, "effective_density_of_valence_states_at_300_K_per_cm3": 4.2e+20, "valence_top_at": "Γ", "distance_to_the_next_valence_band_eV": 0.21}, "ground_state": {"method": "r²SCAN", "program": "dft", "energy_above_hull_meV_per_atom": 43, "magnetic_order": "none"}, "notes_on_the_results": {"notes": ["Holes, whose edge lies at Γ: 0.92 mₑ at 8° from [101], 9.70 at 2° from [10−1] and 630 along b, with a harmonic mean of 2.51. Their density-of-states mass, with all bands and valleys, is 6.53 mₑ. At the edge's own wavevector, the next band lies 0.50 eV lower. Among the states within 0.1 eV of the edge, that vertical distance falls to about 0.21 eV."]}, "run_times": {"this_property": ["r²SCAN single point with band energies, 5 runs (12 atoms, 40 k-points): from 7 s (bands at 77 k-points) to 16 s (bands at 320 k-points) on 16 vCPUs (Intel Xeon), summing to 55 s.", "BoltzTraP2, band interpolation and Boltzmann transport (12 atoms, 3 bands, 599 irreducible k-points): 9 s on 4 vCPUs (AMD EPYC).", "Together these used 15 vCPU-minutes."]}}